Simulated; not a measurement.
{"formula": "AgCu2SiF8", "space_group": "P-1", "property": "relaxed structure and formation energy", "method": {"name": "r²SCAN+U (U = 3 eV on Cu)", "program": "dft", "known_error": "On oxides, oxysalts and halides of mono- and divalent Cu in our tests, each left out of the fit of its elements' energies, it missed measured formation enthalpies by 0.02 eV per atom on average. Its competing phases and elements may have used any of our builds. Put on one zero, their energies agreed within 0.13 meV per atom in nine of ten, but about one magnetic run in fifty ended in another state."}, "notes": ["The hull is built from a list of measured and predicted phases of these elements, in the same method. Most of those were relaxed by a learned potential and then loosely by DFT, which in a few left the potential's cell as it was.", "The energies of the metals with a U, and of O₂, F₂ and Cl₂, each have a shift that is fitted to measured formation enthalpies.", "A label such as F1 counts that element's sites, in the structure's order.", "The formation energy is relative to fcc Ag, Cu's fitted energy, diamond Si and F₂'s fitted energy.", "Our list of phases has no other structure of this formula, so none was compared.", "In our tests on five chlorides and bromides, the gap in r²SCAN with a U was up to 1.5 eV too narrow. We have tested no fluoride, whose gap may be several eV too narrow.", "r²SCAN+U can choose the wrong magnetic order, or give one to a crystal that really has none.", "Where Cu is beyond divalent, the gap and the moments can be false: r²SCAN with a U gave both to LaCuO₃, whose films are paramagnetic metals (Wang et al., arXiv:2504.07369, 2025)."], "caution": "Some of these results are doubtful; see the notes after them.", "structure": {"cell": {"a": 4.543, "b": 4.838, "c": 7.018, "alpha": 77.95, "beta": 81.84, "gamma": 82.25}, "sites": [["Ag", "1a", 0, 0, 0], ["Cu", "2i", 0.4165, 0.4803, 0.2262], ["Si", "1b", 0, 0, 0.5], ["F", "2i", 0.1794, 0.8096, 0.6882], ["F", "2i", 0.2477, 0.8479, 0.3375], ["F", "2i", 0.2205, 0.2649, 0.475], ["F", "2i", 0.3484, 0.3034, 0.997]], "relaxed_in": "r²SCAN+U (U = 3 eV on Cu)", "before_relaxation": {"source": "a calculated one from the Alexandria database", "space_group": "P-1", "cell": {"a": 4.767, "b": 4.912, "c": 7.037, "alpha": 79.88, "beta": 82.66, "gamma": 85.09}, "sites": [["Ag", "1a", 0, 0, 0], ["Cu", "2i", 0.4353, 0.4672, 0.2282], ["Si", "1b", 0, 0, 0.5], ["F", "2i", 0.1748, 0.813, 0.6828], ["F", "2i", 0.2117, 0.8376, 0.3323], ["F", "2i", 0.238, 0.2563, 0.4684], ["F", "2i", 0.3418, 0.3108, 0.9851]]}}, "values": {"formation_energy_eV_per_atom": -2.265, "energy_above_hull_meV_per_atom": 94, "band_gap_eV": 0.06, "gap_is_direct": false, "least_direct_gap_eV": 0.13, "density_g_per_cm3": 4.64, "volume_Å3_per_atom": 12.37, "magnetic_order": "ferromagnetic", "kind_of_order_is_decided_in_this_method": false, "net_moment_μB_per_formula_unit": 1.0, "dimensions_of_bonding": 3, "is_polar": false, "nearest_neighbours_Å": {"Si–F": 1.69, "Cu–F": 1.96, "Ag–F": 2.29}, "neighbours": {"Ag": "6 F (2 at 2.29, 2 at 2.54 and 2 at 2.69 Å) [2 more F at 3.12 Å]", "Cu": "5 F at 1.96 to 2.23 Å [distorted CuF₅ trigonal bipyramid]", "Si": "6 F (4 at 1.69 and 2 at 1.70 Å) [SiF₆ octahedron]", "F1 and F2": "1 Si at 1.69 Å, 1 Cu at 2.10 to 2.23 Å (Si–F–Cu 146 to 148°) and 1 Ag at 2.54 to 2.69 Å", "F3": "1 Si at 1.70 Å and 1 Cu at 1.99 Å (Si–F–Cu 127°)", "F4": "2 Cu at 1.96 and 2.05 Å (103° apart) and 1 Ag at 2.29 Å"}, "shortest_distances_of_other_pairs_Å": {"Cu–Cu": 3.13, "Ag–Cu": 3.21, "Cu–Si": 3.31, "Ag–Si": 3.51}, "lowest_mixture_of_other_formulas": [{"formula": "CuSiF6", "space_group": "P-1", "share_of_atoms": 0.667, "formation_energy_eV_per_atom": -2.835, "structure_is_by_analogy": true}, {"formula": "CuF2", "space_group": "P2_1/c", "share_of_atoms": 0.25, "formation_energy_eV_per_atom": -1.878, "structure_is_from": "the Materials Project"}, {"formula": "Ag", "share_of_atoms": 0.083}], "energy_above_that_mixture_meV_per_atom": 94}, "notes_on_the_results": {"notes": ["DFT reaches this structure both by itself and after a learned potential has taken the relaxation's first steps. No distortion of lower symmetry was looked for, except any that an order of spins or orbitals brings, so the crystal may be unstable against one.", "Through its 6 F, Ag shares edges with 2 Si, and corners with 8 Cu. Through its 5 F, Cu shares an edge with 1 Cu, and corners with 4 Ag and 3 Si. Through its 6 F, Si shares edges with 2 Ag, and corners with 6 Cu.", "The magnetic order is undecided, since the lowest states are too close to rank with confidence.", "Occupations of the d shells' natural orbitals, out of 1 for each spin, with U = 3 eV on Cu: Cu, majority 1.00 × 3, 0.99 × 2 and minority 1.00 × 3, 0.99, 0.58.", "The electrons with a U may settle in several states, and this is the lowest that a search found in this cell.", "The band gap is indirect, from the zone-boundary point k = (0, 0.5, 0) to a point near k = (0.3, 0.3, −0.16). Both edges of the gap belong to the minority spin. The least direct gap within one spin lies at a point near k = (0.21, 0.39, −0.1). Here k is in the reciprocal axes of the conventional cell."]}, "run_times": {"relaxation_and_ground_state": ["The learned potential PET-MAD, first guess at the structure, which DFT may not use (12 atoms): 21 s on 4 vCPUs (AMD EPYC).", "r²SCAN+U single point, 6 runs (12 atoms, spin-polarised): from 10 s (36 k-points, light settings) to 17 s (64 k-points) on 4 vCPUs (AMD EPYC), summing to 84 s.", "r²SCAN+U single point, 23 runs: from 7 s (12 atoms, 210 k-points, light settings) to 3.7 min (48 atoms, 180 k-points, spin-polarised) on 16 vCPUs, summing to 12 min.", "r²SCAN+U search for the lowest filling of the orbitals, 3 runs (12 atoms, 18 k-points, spin-polarised, light settings): 14 to 88 s each on 4 vCPUs (AMD EPYC), summing to 3.2 min.", "r²SCAN+U relaxation, 4 runs (spin-polarised): from 20 s (12 atoms, 120 k-points, 8 steps) to 3.8 min (48 atoms, 72 k-points, 6 steps) on 16 vCPUs (AMD EPYC), summing to 4.8 min.", "r²SCAN+U single point with band energies, 2 runs (12 atoms, 720 k-points, spin-polarised): 33 s (bands at 75 k-points) and 60 s (bands at 806 k-points) on 16 vCPUs (AMD EPYC).", "Together these used 5.4 vCPU-hours."]}}